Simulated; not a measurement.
{"film": "amorphous In–Ga–Zn oxide (In:Ga:Zn = 2:1:3)", "atoms_in_a_cell": {"In": 24, "Ga": 12, "Zn": 36, "O": 90}, "method": "Plane-wave PAW calculations in our DFT code, on periodic amorphous cells of about 72 metal atoms, which a learned potential quenched and r²SCAN relaxed. The other methods are single points there, and the nuclei are at rest. DD-PBE0 has 1/ε∞ of exact exchange, and HISS is a double range-separated hybrid. DD-RSH-CAM has Thomas and Fermi's range here, counting the d shells, which isn't fitted to ε(q) as the published method's is. In the gaps that share is 0.26 and that range 1.29 Å⁻¹, while for ε∞ DD-PBE0's share is 1.11 over r²SCAN's ε∞ of the cell. The structures are from the one k-point (¼, ¼, ¼), and the levels and masses from a 2×2×2 mesh that includes Γ. Permittivities are by perturbation theory, with the field on a shifted 2×2×2 mesh. The middle of the smooth cutoff is at 540 eV, or 510 in the hybrids and 570 in TASK, and the ageing's trials were at 330.", "film's_making": "The film is modelled by 7 cubic, periodic and stoichiometric cells of 162 atoms, with no surface and no hydrogen of their own. A learned potential cooled each from a melt, at 10 K/ps from 1,900 to 700 K, at no pressure. 3 more of this film's cells were dropped for beginning to crystallise. r²SCAN relaxed the cells to zero pressure, though a cube keeps a shear stress of about 1 GPa, and aged them: it put a vacancy (neutral, and +2) or a proton at each O, or a hydride beside each metal atom, relaxed, undid that and relaxed again, and kept any form that was over 0.04 eV lower with no O–O or metal–metal bond. A wider search can still find lower ones. A sputtered or ALD film isn't made so, and its structure may differ.", "definitions": "The gap is from the highest filled level to the lowest empty one. The former is a localised tail state, so it isn't a Tauc gap. An edge's zero is the electrostatic potential within 0.5 Å of the O nuclei, less the free atom's, as a mean. It depends on the PAW datasets, so only changes between films in one method mean anything. Those aren't band offsets, since the zero moves with O's neighbours, as a core level does. The mass is the mean of three at the conduction band's minimum, with no carriers. The ions' part is harmonic and at fixed strain, and one soft mode can raise it greatly, so a film's is its cells' median. A metal atom is bonded to each O within 2.65 Å for In, 2.4 for Ga and 2.5 for Zn. The number of atoms that a state is spread over is the inverse of the sum of their shares' squares. Bragg strength is the mean of the three largest |⟨exp(ik·r)⟩|², and crystal-like atoms are counted by Steinhardt's q₆, each for the more ordered of the cations and the anions. A cell that passed 0.35 or 25% was dropped.", "known_errors": "In one cell of InGaZnO₄, Γ alone gave gaps within 0.05 eV (1.1%) of this mesh's in r²SCAN, TASK, HSE06, PBE0, DD-RSH-CAM and G₀W₀, and finer meshes raised r²SCAN's ε∞ by 0.4%. G₀W₀'s gap there, at Γ, was 21% wider from HSE06 than from r²SCAN. Before any ageing, eight cells of InGaZnO₄ that were three times as large had mean gaps at Γ 11 ± 4% narrower in r²SCAN and 7 ± 2% in HSE06 than eight of this size (with standard errors). So the gap isn't converged in size, probably since a larger cell holds a deeper tail state. In r²SCAN those cells were 1.3 ± 0.8% denser, and their mean bonds 0.1 to 0.2% longer. For ten cells drawn at random across the films, r²SCAN in VASP (at 600 eV, with its own PAW datasets) gave gaps at Γ 1.2 to 2.7% narrower than our DFT code's, and pressures of 0.8 to 1.1 GPa, which our DFT code's stiffnesses turn into 0.8 to 1.2% more volume. With harder datasets, at 750 eV and Γ alone, one of them had −0.6 GPa.", "lab_check": "Against measured films, r²SCAN's densities of InGaZnO₄, In₂O₃ and Ga₂O₃ were 2.3% off and the peaks of six bond lengths 0.9% (root mean squares), within our bars of 5 and 2%. Ten measured gaps, of eight compositions from In:Ga:Zn 1:0:1 to Ga₂O₃, were compared with the nearest of ours. On average HSE06's were 21% too narrow, which misses our bar of 15%, r²SCAN's 56%, TASK's 25% and those of G₀W₀ on r²SCAN 6%, while HISS's were 8% too wide, DD-PBE0's 9% and DD-RSH-CAM's 34%. A measured gap is an extrapolated onset, which leaves out the tail states that set these. HSE06's changes with composition were off by 18% of the measured changes (0.14 eV), within our bar of 50%. With no bar set, for InGaZnO₄ and Ga₂O₃ the root of DD-PBE0's ε∞ was 3 to 5% under the refractive index at 620 to 980 nm, and that ε∞ with the ions' part was 1 and 10% over the static permittivity. The masses and edges weren't checked.", "cell": 5, "structure_in_r²SCAN": {"cube's_side_Å": 12.7144, "positions_Å": ["In 4.173 11.560 4.413", "In 7.991 6.615 10.918", "In 9.261 10.111 3.390", "In 10.479 8.665 10.103", "In 4.448 6.115 9.067", "In 7.561 0.002 2.133", "In 2.097 4.449 3.952", "In 12.163 5.617 5.535", "In 3.451 4.187 1.092", "In 7.273 7.315 7.725", "In 7.121 5.809 1.445", "In 10.428 4.480 3.070", "In 6.082 9.222 3.086", "In 1.417 4.128 10.822", "In 10.199 9.016 6.305", "In 1.461 9.019 5.957", "In 0.363 11.950 4.792", "In 10.952 4.831 12.039", "In 9.129 12.537 5.945", "In 2.552 9.284 2.929", "In 8.582 6.686 4.341", "In 2.426 1.362 12.083", "In 9.572 3.830 6.379", "In 0.713 6.939 8.476", "Ga 2.051 4.437 7.393", "Ga 0.104 12.707 1.247", "Ga 8.053 2.667 4.109", "Ga 4.570 9.555 7.691", "Ga 5.555 1.438 12.351", "Ga 6.843 10.687 6.184", "Ga 0.417 5.979 1.507", "Ga 12.569 10.365 8.100", "Ga 9.348 1.529 8.884", "Ga 4.073 12.369 7.798", "Ga 4.854 6.161 3.587", "Ga 1.843 1.568 6.980", "Zn 2.451 9.089 9.753", "Zn 0.396 11.100 11.212", "Zn 10.095 7.457 1.116", "Zn 1.110 0.684 9.435", "Zn 10.022 5.937 8.737", "Zn 3.853 6.866 6.218", "Zn 10.633 0.741 3.522", "Zn 5.140 2.270 3.820", "Zn 6.668 1.725 6.683", "Zn 7.270 3.972 8.837", "Zn 4.607 7.404 1.136", "Zn 6.358 4.859 5.922", "Zn 11.510 1.052 7.173", "Zn 9.891 1.858 0.980", "Zn 11.929 3.655 8.651", "Zn 4.069 2.566 9.059", "Zn 5.400 8.508 10.873", "Zn 10.170 11.028 0.135", "Zn 7.758 9.179 0.613", "Zn 11.724 1.629 11.372", "Zn 7.720 10.354 10.694", "Zn 5.253 11.183 0.921", "Zn 5.217 4.359 11.307", "Zn 2.562 6.590 11.924", "Zn 8.360 0.513 11.550", "Zn 2.460 1.434 2.947", "Zn 3.111 9.593 12.467", "Zn 12.613 9.282 0.648", "Zn 12.687 7.345 11.269", "Zn 8.059 3.637 11.573", "Zn 12.701 2.502 4.808", "Zn 4.109 11.497 10.740", "Zn 12.033 7.879 3.578", "Zn 6.649 0.193 8.837", "Zn 0.219 2.987 1.363", "Zn 10.458 11.775 9.618", "O 11.737 4.580 1.414", "O 1.742 3.254 0.111", "O 0.541 5.663 3.384", "O 0.953 2.731 3.126", "O 0.850 4.734 8.802", "O 4.027 7.809 12.144", "O 0.291 1.865 8.018", "O 5.097 1.152 8.110", "O 3.041 2.922 7.325", "O 5.377 4.051 9.373", "O 12.007 3.460 10.712", "O 9.029 6.045 2.141", "O 2.308 0.068 7.954", "O 11.188 0.338 5.420", "O 4.650 3.030 12.605", "O 7.112 1.987 11.582", "O 1.777 9.291 1.038", "O 5.519 6.267 7.080", "O 2.301 5.976 1.126", "O 10.865 9.594 8.200", "O 1.882 0.510 1.272", "O 0.009 10.578 6.290", "O 12.219 12.475 2.972", "O 2.782 6.089 7.721", "O 7.380 8.707 11.469", "O 10.434 2.634 7.933", "O 6.180 10.794 4.476", "O 12.133 9.153 11.411", "O 11.827 1.508 0.672", "O 0.243 5.692 12.153", "O 5.059 5.493 1.824", "O 7.371 12.091 10.328", "O 1.101 4.242 5.827", "O 10.736 6.408 4.175", "O 8.654 1.891 5.697", "O 9.944 12.693 7.962", "O 4.217 0.563 11.402", "O 1.217 9.133 8.230", "O 3.409 5.166 10.860", "O 9.648 9.441 1.272", "O 8.750 4.745 10.024", "O 6.199 3.016 5.316", "O 7.097 10.640 1.740", "O 4.332 7.894 3.080", "O 6.915 1.832 2.981", "O 2.410 2.355 10.130", "O 12.045 7.587 1.553", "O 4.934 10.268 11.997", "O 9.867 6.720 12.016", "O 12.427 11.657 9.369", "O 11.015 5.114 7.334", "O 11.264 3.691 4.927", "O 5.831 0.278 0.995", "O 3.921 0.805 4.003", "O 9.112 0.027 0.583", "O 4.284 10.476 2.497", "O 3.591 3.280 2.959", "O 0.143 7.325 6.505", "O 4.499 11.218 6.459", "O 3.650 5.576 4.791", "O 9.051 12.199 3.582", "O 9.565 3.444 12.697", "O 7.635 2.010 8.557", "O 7.963 8.559 3.690", "O 10.916 9.307 4.360", "O 8.918 7.532 9.184", "O 6.544 7.829 1.357", "O 12.139 11.235 0.337", "O 1.140 8.318 4.034", "O 4.197 8.398 9.189", "O 6.871 5.196 12.169", "O 6.540 6.007 4.227", "O 1.202 1.112 5.344", "O 8.699 4.403 4.420", "O 8.742 10.484 5.825", "O 7.133 12.433 6.859", "O 9.717 10.516 10.914", "O 0.645 0.486 11.295", "O 11.604 6.898 9.611", "O 2.275 10.587 10.963", "O 10.051 0.945 10.518", "O 3.503 8.716 6.351", "O 6.290 6.901 9.715", "O 6.399 9.277 7.313", "O 7.894 4.852 7.223", "O 9.726 2.345 2.890", "O 4.617 11.052 8.965", "O 8.854 7.427 6.320", "O 2.154 10.843 4.424", "O 1.691 7.372 10.338"], "greatest_shear_stress_from_being_held_cubic_GPa": 0.8}, "network_in_r²SCAN": {"percent_of_atoms_by_their_number_of_bonds": {"In": {"4": 8, "5": 42, "6": 50}, "Ga": {"4": 75, "5": 25}, "Zn": {"3": 3, "4": 81, "5": 17}, "O": {"3": 34, "4": 64, "5": 1}}, "bonds'_quartiles_Å": {"In–O": [2.114, 2.157, 2.219], "Ga–O": [1.832, 1.859, 1.9], "Zn–O": [1.948, 1.995, 2.045]}, "percent_of_linked_polyhedra_that_share": {"a corner": 83, "an edge": 17, "a face": 1}, "radius_of_a_cell's_widest_void_to_the_nuclei_Å": 2.5, "Bragg_strength": 0.15, "percent_of_crystal-like_atoms": 1, "mean_Bader_charges_e": {"In": 1.93, "Ga": 1.93, "Zn": 1.3, "O": -1.29}}, "edge_states_in_HSE06": {"highest_filled": {"atoms_that_it_is_spread_over": 6, "percent_on": {"In": 3, "Ga": 1, "Zn": 5, "O": 92}}, "lowest_empty": {"atoms_that_it_is_spread_over": 139, "percent_on": {"In": 23, "Ga": 6, "Zn": 22, "O": 49}}}, "warnings_on_these_values": ["permittivities: soft_polar_mode"], "values": {"gap, in eV": {"r²SCAN": 1.19, "TASK": 2.13, "HSE06": 2.26, "HISS": 3.2, "DD-PBE0": 3.05, "DD-RSH-CAM": 3.8, "G₀W₀ on r²SCAN": 2.5}, "valence edge against a reference at the O atoms, in eV": {"r²SCAN": -10.16, "TASK": -10.68, "HSE06": -10.95, "HISS": -12.01, "DD-PBE0": -11.44, "DD-RSH-CAM": -12.23}, "conduction edge against a reference at the O atoms, in eV": {"r²SCAN": -8.97, "TASK": -8.55, "HSE06": -8.7, "HISS": -8.81, "DD-PBE0": -8.39, "DD-RSH-CAM": -8.43}, "electron's effective mass, in m₀": {"r²SCAN": 0.219, "TASK": 0.277, "HSE06": 0.249}, "optical permittivity ε∞": {"r²SCAN": 4.25, "DD-PBE0": 3.78}, "ions' part of the static permittivity": {"r²SCAN": 9.9}, "density, in g/cm³": {"r²SCAN": 5.97}, "mean In–O bond, in Å": {"r²SCAN": 2.177}, "mean Ga–O bond, in Å": {"r²SCAN": 1.883}, "mean Zn–O bond, in Å": {"r²SCAN": 2.005}, "mean number of bonds of In": {"r²SCAN": 5.42}, "mean number of bonds of Ga": {"r²SCAN": 4.25}, "mean number of bonds of Zn": {"r²SCAN": 4.14}, "mean number of bonds of O": {"r²SCAN": 3.67}}, "ageing_in_r²SCAN": {"trials": 342, "of_which_lowered_the_cell": 0, "lower_forms_taken": 0, "each_cell's_fall_in_energy_eV": [0.0], "like_trials_afterwards_at_random_sites": 24, "falls_of_over_0.04_eV_in_those": []}, "note_on_the_runs": "A run of the ageing, or of its test, holds dozens to hundreds of relaxations, of which only the longest gives the steps and atoms below. A figure in a warning there is one run's.", "run_times": ["anneals by molecular dynamics, and relaxations with a learned potential, and not DFT, 7 runs (162 atoms): 123 to 1,185 s each on one shared H100.", "r²SCAN relaxation of the atoms and the volume, in our DFT code (162 atoms): 46 s on 16 vCPUs (AMD EPYC).", "r²SCAN relaxations that age the cell, in our DFT code (161 atoms): 982 s on one H200.", "permittivities by perturbation theory, in r²SCAN and then DD-PBE0, in our DFT code (162 atoms): 154 s on one H200.", "single points in r²SCAN, TASK, HSE06, HISS, DD-PBE0, DD-RSH-CAM, with the search for lower states, in our DFT code (162 atoms): 210 s on one H200.", "G₀W₀ on r²SCAN, in our DFT code (162 atoms): 36 s on one H200.", "effective masses by perturbation theory, in r²SCAN, TASK and HSE06, in our DFT code (162 atoms): 21 s on one H200.", "r²SCAN relaxations that test the cell's ageing, in our DFT code (161 atoms): 81 s on one H200."]}